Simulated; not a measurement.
{"formula": "SrSe3", "space_group": "P-42_1m", "property": "Pockels effect", "method": {"name": "r²SCAN perturbation theory for χ⁽²⁾, the Raman tensors and the Born charges, and r²SCAN+rVV10 finite displacements for the vibrations at Γ, in a clamped cell at 0 K and at low optical frequency", "program": "The DFT code, with our own scripts for combining those by Veithen, Gonze and Ghosez's formula", "known_error": "In our tests on three crystals whose gaps in r²SCAN are under 1.5 eV, CdSe's r was 0.9 times the measured one, GaAs's 1.4 times, and CuCl's had the wrong sign."}, "notes": ["r is in Voigt's notation, with x, y and z along a, b and c. Symmetry gives the entries that aren't listed, and all change sign in the inverted crystal.", "Each largest value is over all polarisations of the light and directions of the field. The field's sense, which isn't given, is the one that makes r positive, and its parts' signs follow that.", "A field E changes the refractive index n by −n³rE/2.", "A direction in square brackets is a lattice vector's.", "The remaining notes are on the crystal's structure and ground state.", "The gap in r²SCAN+rVV10 is typically 20 to 30% too narrow, by our tests."], "caution": "The crystal's structure or ground state is in some doubt; see the notes after the results.", "values": {"largest_r_pm_per_V": 1.69, "largest_n3r_pm_per_V": 38.6, "largest_n3r_over_the_permittivity_along_the_field_pm_per_V": 2.67, "of_the_largest_r": {"light_polarised": "along [110]", "field": "along c", "electrons_part_pm_per_V": 0.51, "ions_part_pm_per_V": 1.17, "clamped_permittivity_along_the_field": 14.4, "vibrations_that_give_most": [{"frequency_cm-1": 232, "part_pm_per_V": 2.07, "kinetic_energy": "100% on Se"}, {"frequency_cm-1": 132, "part_pm_per_V": -0.66, "kinetic_energy": "94% on Se"}]}, "r_pm_per_V": {"r63": 1.69, "r41": 0.49}, "electrons_parts_pm_per_V": {"r63": 0.51, "r41": 0.52}, "ions_parts_pm_per_V": {"r63": 1.17, "r41": -0.03}, "refractive_indices_for_light_polarised": {"across c": 2.838, "along c": 2.816}}, "structure": {"cell": {"a": 7.146, "c": 4.016}, "sites": [["Sr", "2a", 0, 0, 0], ["Se", "2c", 0, 0.5, 0.1587], ["Se", "4e", 0.1972, 0.6972, 0.4877]], "relaxed_in": "r²SCAN+rVV10", "starting_structure": "a calculated one from the Alexandria database"}, "ground_state": {"method": "r²SCAN+rVV10", "program": "dft", "energy_above_hull_meV_per_atom": 32, "magnetic_order": "none"}, "notes_on_the_results": {"notes": ["The electrons' response keeps r²SCAN's own gap, which is about 1.4 eV on its k-mesh, though a mesh can miss the band edges. The cell is clamped, as above its acoustic resonances, so the part that a piezoelectric strain adds is left out.", "The product n³r is largest for about the same light and field as r.", "The ratio of n³r to the clamped permittivity along the field is largest for about the same light and field as r.", "The remaining notes are on the crystal's structure and ground state.", "Learned potentials relaxed some other structures of this formula and put them higher, and DFT didn't calculate them, so one may still be lower."]}, "run_times": {"this_property": ["r²SCAN DFPT Raman tensors and χ⁽²⁾ with their ground state (8 atoms, 96 k-points, 360-point k-mesh for the density and further k-points of its own for the field's response): 82 s on 16 vCPUs (AMD EPYC).", "r²SCAN+rVV10 finite-difference Γ-point phonons with their ground state (8 atoms, 108 k-points): 1.7 min on 16 vCPUs (Intel Xeon).", "r²SCAN DFPT permittivity and Born charges with their ground state (8 atoms, 108 k-points, further k-points of its own for the field's response): 39 s on 16 vCPUs (Intel Xeon).", "Together these used 59 vCPU-minutes."]}}